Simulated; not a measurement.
{"formula": "Rb2CuCoF6", "space_group": "Cmmm", "property": "orbital make-up of the electronic states", "method": {"name": "r²SCAN+U (U = 2.3 eV on Co), with Löwdin's projections of the states", "program": "our DFT code", "known_error": "In our tests on eleven compounds of Cr to Ni, VASP's U, which acts on other orbitals than our DFT code's, gave the d states 1 to 9 points more of the valence edge, in one made the lowest empty state another band's, and moved the d states' centre up by up to 0.4 eV and the anion's p down by up to 0.6 in the five where those were compared, while another choice of orbitals often changes a share by 10 to 60% of itself."}, "notes": ["Our DFT code projects the states on free atoms' orbitals, made orthogonal by Löwdin's method, and our own script averages over energy, so counts and shares are approximate.", "A shell's centre is the mean energy of the middle 80% of its filled states, over all its element's atoms, and its marks are the means around their 10% and 90% points. Its count includes its share of the bonds, so a formally empty shell has one too.", "What a shell has below the lowest energy that is counted, as in the 2s bands of N, O and F, is left out, so its count can be short.", "Energies are from the valence-band top, and states are counted down to −12 eV, or −17 for Rb 4p. A shell may have gaps between its marks, so its centre is a mean and needn't be a level. Weight in a distant band can pull a mark far out, and the centre too.", "The U lowers the filled states of the shell that it acts on and raises the empty ones, so these figures depend on its size.", "The shares of the highest filled and the lowest empty state are means over any states that are degenerate with them. Those within 0.3 eV can differ, since a flatter band nearby can outweigh that state.", "The rest of the states lies in shells that aren't named, such as most elements' outer s, or in no orbital, as between the atoms. Most metals' empty p shells aren't projected on, so their neighbours' counts and shares take in part of that weight.", "These states are calculated without spin–orbit coupling, which would split Rb 4p.", "The remaining notes are on the crystal's structure and ground state.", "r²SCAN+U can choose the wrong magnetic order, or give one to a crystal that really has none.", "With a U, an order of the d orbitals can distort a crystal far more than it really does."], "caution": "The crystal's structure or ground state is in some doubt; see the notes after the results.", "values": {"filled_shells": {"Rb 4p": {"electrons_per_atom": 6.0, "centre_eV": -8.63, "lower_mark_eV": -8.8, "upper_mark_eV": -7.9}, "Cu 3d": {"electrons_per_atom": 9.1, "centre_eV": -2.01, "lower_mark_eV": -4.8, "upper_mark_eV": -0.6}, "Co 3d": {"electrons_per_atom": 7.1, "centre_eV": -2.24, "lower_mark_eV": -5.2, "upper_mark_eV": -0.1}, "F 2p": {"electrons_per_atom": 5.8, "centre_eV": -3.58, "lower_mark_eV": -5.5, "upper_mark_eV": -1.9}}, "shares_within_0.3_eV_of_the_valence_band_top_percent": {"Co 3d": 59, "Cu 3d": 22, "F 2p": 18, "the rest": 1}, "shares_within_0.3_eV_of_the_conduction_band_bottom_percent": {"Cu 3d": 73, "F 2p": 22, "Co 3d": 2, "the rest": 4}, "shares_of_the_highest_filled_state_percent": {"Co 3d": 42, "Cu 3d": 33, "F 2p": 24, "the rest": 1}, "shares_of_the_lowest_empty_state_percent": {"Cu 3d": 77, "F 2p": 20, "the rest": 3}}, "structure": {"cell": {"a": 8.054, "b": 8.593, "c": 4.048}, "sites": [["Rb", "4e", 0.25, 0.25, 0], ["Cu", "2c", 0.5, 0, 0.5], ["Co", "2d", 0, 0, 0.5], ["F", "2a", 0, 0, 0], ["F", "2b", 0.5, 0, 0], ["F", "4h", 0.2647, 0, 0.5], ["F", "4j", 0, 0.2332, 0.5]], "relaxed_in": "r²SCAN+U (U = 2.3 eV on Co)", "starting_structure": "a calculated one, made by putting other elements into a structure from the Materials Project or the Crystallography Open Database and relaxing it with the learned potential PET-OMat"}, "ground_state": {"method": "r²SCAN+U", "program": "our DFT code", "energy_above_hull_meV_per_atom": 15, "magnetic_order": "antiferromagnetic", "kind_of_order_is_decided_in_this_method": false}, "notes_on_the_results": {"notes": ["The highest energy at which Rb 4p holds most of the states is −8.32 eV, and the next band begins 1.65 eV above that.", "The remaining notes are on the crystal's structure and ground state.", "The crystal's relaxation began in space group P4/mmm with 10 atoms in the primitive cell, and didn't keep that symmetry.", "The magnetic order is undecided, since the order that was lowest in rougher runs has no final run on this structure.", "The pattern of the opposed spins is in doubt, since the order that was lowest in rougher runs seems to lack a change of structure by which the ground state gained.", "The electrons with a U may settle in several states, and this is the lowest that a search found in this cell.", "The crystal has moments on Cu, which has no U, and in our tests on such compounds the gap in r²SCAN+U was typically a third of HSE06's."]}, "run_times": {"this_property": ["Our DFT code, r²SCAN+U single point with density of states (20 atoms, 5×5×5 k-mesh, 10×10×10 k-mesh for the density of states, spin-polarised): 3.9 min on 16 vCPUs (Intel Xeon)."]}}